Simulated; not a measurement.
{"formula": "Sr2SnMoO6", "space_group": "P2_1/c", "property": "core-level binding energy in X-ray photoemission", "of": {"line": "Sr 3d5/2"}, "method": {"name": "HSE06 without the valence electrons' spin–orbit coupling, with a core electron taken out of one atom in a supercell of 80 atoms, and the valence electrons relaxed (ΔSCF)", "program": "dft", "known_error": "In our tests without moments, this calculation in HSE06 put 15 measured lines of elements past Ti too low by 0.4 to 2.8 eV, so only differences between one element's crystals should be set against measurements."}, "notes": ["The spins were started in the crystal's ferromagnetic order.", "Counted from the valence band's top, an energy tells as much of that top as of the atom's charge, and a spectrum that is counted from the Fermi level would lie higher.", "The energies are the calculation's own, with no measured line to set their scale. In the supercell, the DFT code's search for a lower state of the electrons was off. Satellites, vibrations and surfaces are left out.", "The remaining notes are on the crystal's structure and ground state.", "r²SCAN can choose the wrong magnetic order, or give one to a crystal that really has none."], "caution": "Some of these results are doubtful; see the notes after them.", "structure": {"cell": {"a": 5.68, "b": 5.662, "c": 9.911, "beta": 124.86}, "sites": [["Sr", "4e", 0.2544, 0.0223, 0.7501], ["Sn", "2a", 0, 0, 0], ["Mo", "2d", 0.5, 0, 0.5], ["O", "4e", 0.1793, 0.0136, 0.2466], ["O", "4e", 0.2651, 0.7207, 0.037], ["O", "4e", 0.3166, 0.2264, 0.0352]], "relaxed_in": "r²SCAN", "starting_structure": "a calculated one from the Alexandria database"}, "values": {"binding_energy_from_the_valence_band_top_eV": null, "counted_from": "the valence band's top"}, "ground_state": {"method": "r²SCAN", "program": "dft", "energy_above_hull_meV_per_atom": 83, "magnetic_order": "ferromagnetic", "kind_of_order_is_decided_in_this_method": false}, "notes_on_the_results": {"notes": ["The hole leaves the supercell charged, and the permittivity with which that is corrected for couldn't be calculated. So the energies are too low, by up to about 1.5 eV in a supercell of the usual size, and aren't counted as this crystal's values. The range over the sites needs no such correction.", "These are the figures that aren't counted. Sr 131.68 eV. The same calculation in plain r²SCAN gives 133.84 eV. Part of that difference is the core's own, and alike in all of the element's crystals.", "The remaining notes are on the crystal's structure and ground state.", "The magnetic order is undecided, since the lowest states are too close to rank with confidence.", "The gap depends on the order: in r²SCAN and on the same k-points, another state, with opposed spins and no net moment, has a gap of 0.39 eV.", "Without a U, the gap in r²SCAN of a compound with moments on an open d shell can be several times too narrow."]}, "run_times": {"this_property": ["HSE06 single point (20 atoms, 32 k-points, spin-polarised): 56 s on 16 vCPUs (AMD EPYC).", "HSE06 ΔSCF core-level binding energy from a ground state and a core-hole run (80 atoms, 2×2×2 k-mesh, spin-polarised): 94 min on 32 vCPUs (Intel Xeon).", "r²SCAN single point (20 atoms, 32 k-points, spin-polarised): 26 s on 4 vCPUs (AMD EPYC).", "r²SCAN ΔSCF core-level binding energy from a ground state and a core-hole run (80 atoms, 2×2×2 k-mesh, spin-polarised): 3.7 min on 16 vCPUs (AMD EPYC).", "Together these used 51 vCPU-hours."]}}